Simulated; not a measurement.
{"formula": "Sr2InAl", "space_group": "Amm2", "property": "optical response and colour of a metal", "method": {"name": "r²SCAN", "program": "dft", "known_error": "In our tests on 21 metals, its reflectance near 633 nm missed the measured one by 4 percentage points in the median, but by 19 to 28 in copper, TiN and AuAl₂, and in an earlier test by 38 in VN."}, "notes": ["The spectrum is that of independent particles, without local fields or spin–orbit coupling. The free electrons' damping isn't calculated, but taken as 0.1 eV. The transitions between bands are smeared by 0.1 eV, and their lifetimes, which would smooth peaks and dips, are left out.", "A reflectance is a flat surface's at normal incidence, and the colour is that of its mirror reflection in daylight. They and ε are means over polarisations. The film is free-standing and has that mean ε, and the sunlight is AM1.5G. The sphere is far smaller than the wavelength, and a value for a range is a mean over photon energy.", "The lowest plasmon is taken as the first energy at which ε₁ rises through zero with an ε₂ under 2, or under 5 if that zero is sharp. The strongest peak of energy loss can lie far higher. Over 8 eV ε₁ often grazes zero, so the plasmon can be many eV wide, and another zero could have counted. Its energy hasn't been tested against measurement."], "values": {"unscreened_plasma_energy_of_free_electrons_eV": 3.41, "least_unscreened_plasma_energy_over_polarisations_eV": 1.64, "polarisation_of_plasmon_and_onset": "along b", "lowest_plasmon_eV": 10.41, "interband_onset_eV": null, "reflectance_percent": {"450 nm": 52, "550 nm": 49, "633 nm": 50, "650 nm": 53}, "permittivity_at_633_nm": {"ε1": -2.7, "ε2": 12}, "interband_ε2": {"0.5 eV": 15, "0.75 eV": 19, "1 eV": 20, "1.25 eV": 20, "1.5 eV": 22, "2 eV": 11, "3 eV": 6.2, "5 eV": 4.6}, "plasmonic_quality_−ε1/ε2_at_633_nm": 0.23, "colour_CIELAB": {"L*": 76, "a*": 0, "b*": -1, "C*": 1}, "sunlight_absorbed_by_an_opaque_piece_percent": 44, "daylight_through_a_10_nm_film_percent": 36, "width_of_hyperbolic_range_eV": 0.7, "absorption_of_a_small_sphere_in_water_um2_per_um3": {"400 to 700 nm": 30, "700 to 1350 nm": 6.4}, "mean_interband_ε2_from_800_to_2500_nm": 19}, "structure": {"cell": {"a": 4.781, "b": 4.518, "c": 12.694}, "sites": [["Sr", "2a", 0, 0, 0], ["Sr", "2b", 0.5, 0, 0.293], ["In", "2a", 0, 0, 0.7107], ["Al", "2b", 0.5, 0, 0.5818]], "relaxed_in": "r²SCAN", "starting_structure": "a calculated one from the Alexandria database"}, "ground_state": {"method": "r²SCAN", "program": "dft", "energy_above_hull_meV_per_atom": 48, "magnetic_order": "none"}, "notes_on_the_results": {"notes": ["The free electrons' plasma energy is 3.41 eV (2.4 along a, 5.1 along b and 1.6 along c). The plasmon is given for light polarised along b, where the crystal conducts best. That polarisation's ε₁ first rises through zero at 3.73 eV, but with an ε₂ of 3.4 that is too damped to count as a plasmon. With such a loss a zero counts only if its width is under a fifth of its energy, and this one's width is 2.20 eV. The lowest zero that is sharp, or has little loss, is the plasmon at 10.41 eV.", "Up to 8 eV, the mean ε₂ of the transitions between bands has a local peak of 21 at 1.4 eV. For light polarised along b, the ε₂ of the transitions between bands is already over 1 at 0.3 eV, the lowest energy that is looked at, so no onset is given. A clear window, in which it stays under 1 just above the plasmon, is looked for only where the plasmon lies under 5 eV.", "At 633 nm, by axis, ε is −1.8 + 11i along a, −2.5 + 6.6i along b and −3.7 + 17i along c. Depending on the polarisation, it reflects 48% along a, 45% along b and 55% along c, a contrast of 10 points.", "The absorption of a small sphere of it in water has no strong, clear peak between 0.5 and 5 eV, but rises to 94 μm² per μm³ by 5 eV. The sphere's plasmon needs ε₁ near −3.5 and a small ε₂.", "From 0.49 eV to 1.19 eV the crystal is hyperbolic: ε₁ is negative for one polarisation and positive for another, and in both larger in size than ε₂. The loss matters least at 0.56 eV, where ε is 18 + 11i along a, −68 + 41i along b and 15 + 15i along c. Its lower end is set by the positive ε₁, and just beyond it ε is 11 + 12i along a. Its upper end is set by the positive ε₁, and just beyond it ε is 19 + 19i along c."]}, "run_times": {"this_property": ["r²SCAN single point with independent-particle optics (4 atoms, 480 k-points, 240-point k-mesh for the optics, 66 bands, k·p interpolation between the k-points): 53 s on 4 vCPUs (AMD EPYC)."]}}